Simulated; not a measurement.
{"formula": "La4SbAs2S", "space_group": "Imma", "property": "relaxed structure and formation energy", "method": {"name": "r²SCAN+rVV10", "program": "dft"}, "notes": ["A learned potential took the relaxation's first steps, and DFT finished it. No distortion of lower symmetry was looked for, except any that an order of spins or orbitals brings, so the crystal may be unstable against one.", "The values with spin–orbit coupling rest on a further run, with no atom moved. All the others leave it out.", "The hull is built from a list of measured and predicted phases of these elements, in the same method. Most of those were relaxed by a learned potential and then loosely by DFT, which in a few left the potential's cell as it was.", "The states at the Fermi level are averaged over about 0.1 eV.", "A label such as La1 counts that element's sites, in the structure's order.", "Our list of phases has no other structure of this formula, so none was compared."], "values": {"formation_energy_eV_per_atom": -1.904, "energy_above_hull_meV_per_atom": 34, "cohesive_energy_eV_per_atom": 5.52, "band_gap_eV": 0.0, "states_at_fermi_level_per_eV_per_atom": 0.29, "unenhanced_sommerfeld_coefficient_mJ_per_K2_per_mol_of_atoms": 0.69, "density_g_per_cm3": 5.99, "volume_Å3_per_atom": 29.78, "magnetic_order": "none", "formation_energy_with_spin_orbit_eV_per_atom": -1.907, "band_gap_with_spin_orbit_eV": 0.0, "states_at_fermi_level_with_spin_orbit_per_eV_per_atom": 0.29, "dimensions_of_bonding": 3, "is_polar": false, "nearest_neighbours_Å": {"La–As": 3.03, "La–S": 3.1, "La–Sb": 3.16}, "neighbours": {"La1": "3 As (2 at 3.04 and 1 at 3.10 Å), 1 S at 3.10 Å and 2 Sb at 3.16 Å [LaAs₃S, with angles of 91, 92 and 177°]", "La2": "3 As (1 at 3.03 and 2 at 3.09 Å), 2 S at 3.11 Å and 1 Sb at 3.16 Å", "Sb": "6 La at 3.16 Å [octahedron]", "As1": "6 La (4 at 3.09 and 2 at 3.10 Å)", "As2": "6 La (2 at 3.03 and 4 at 3.04 Å)", "S": "6 La (2 at 3.10 and 4 at 3.11 Å)"}, "lowest_mixture_of_other_formulas": [{"formula": "La3As2S", "space_group": "Immm", "share_of_atoms": 0.75, "formation_energy_eV_per_atom": -2.078, "structure_is_from": "Alexandria"}, {"formula": "LaSb", "space_group": "Fm-3m", "share_of_atoms": 0.25, "formation_energy_eV_per_atom": -1.52, "structure_is_from": "the Materials Project"}], "energy_above_that_mixture_meV_per_atom": 34}, "structure": {"cell": {"a": 8.751, "b": 8.791, "c": 12.388}, "sites": [["La", "8h", 0, 0.0101, 0.7498], ["La", "8i", 0.2488, 0.25, 0.9949], ["Sb", "4c", 0.25, 0.25, 0.25], ["As", "4a", 0, 0, 0], ["As", "4d", 0.25, 0.25, 0.75], ["S", "4b", 0, 0, 0.5]], "relaxed_in": "r²SCAN+rVV10", "before_relaxation": {"source": "a calculated one from the Alexandria database", "space_group": "Imma", "cell": {"a": 8.776, "b": 8.81, "c": 12.428}, "sites": [["La", "8h", 0, 0.0102, 0.7494], ["La", "8i", 0.2491, 0.25, 0.9948], ["Sb", "4c", 0.25, 0.25, 0.25], ["As", "4a", 0, 0, 0], ["As", "4d", 0.25, 0.25, 0.75], ["S", "4b", 0, 0, 0.5]]}}, "notes_on_the_results": {"notes": ["Through its 3 As and 1 S, La1 shares edges with 5 La, and corners with 10 La (La–As/S–La 92 to 180°). Through its 3 As and 2 S, La2 shares edges with 8 La, and corners with 9 La (La–As/S–La 92 to 180°). That count leaves out Sb.", "The formation energy is relative to double hcp La, rhombohedral Sb, grey As and orthorhombic S₈.", "No lower state came from starting with parallel spins.", "Its electrons could fill whole bands, but these overlap the next by at least 1.23 eV."], "on_the_method": {"known_error": "On compounds with a large volume per atom in our tests, it missed measured formation enthalpies by 0.06 eV per atom and volumes by 1.7% on average. Its competing phases and elements may have used any of our builds. Put on one zero, their energies agreed within 0.13 meV per atom in nine of ten, but about one magnetic run in fifty ended in another state."}}, "run_times": {"relaxation_and_ground_state": ["The learned potential PET-MAD, first guess at the structure, which DFT may not use (16 atoms): 10 s on 4 vCPUs (AMD EPYC).", "r²SCAN+rVV10 single point, 2 runs (16 atoms): 17 s (72 k-points, light settings) and 34 s (3×3×3 k-mesh, spin-polarised) on 4 vCPUs (AMD EPYC).", "r²SCAN+rVV10 single point, 3 runs (16 atoms): from 12 s (72 k-points, spin-polarised, light settings) to 19 s (192 k-points) on 16 vCPUs (AMD EPYC), summing to 45 s.", "r²SCAN+rVV10 relaxation (16 atoms, 72 k-points, 4 steps): 14 s on 16 vCPUs (AMD EPYC).", "r²SCAN+rVV10 single point with band energies (16 atoms, 5×5×5 k-mesh, bands at 95 k-points): 29 s on 16 vCPUs (AMD EPYC).", "r²SCAN+rVV10 single point with density of states (16 atoms, 48 k-points, 384-point k-mesh for the density of states): 21 s on 16 vCPUs (AMD EPYC).", "r²SCAN+rVV10+SOC single point with density of states (16 atoms, 48 k-points, 384-point k-mesh for the density of states): 69 s on 16 vCPUs (AMD EPYC).", "Together these used 52 vCPU-minutes."]}}